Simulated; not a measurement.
{"formula": "Pt5IrSe12", "space_group": "C2/m", "property": "Mössbauer parameters", "of": {"nucleus": "193Ir"}, "method": {"name": "r²SCAN+rVV10", "program": "dft", "known_error": "These runs use's own PAW data, which differ from the ground state's."}, "notes": ["Spin–orbit coupling is left out, which can move the gradients at and beside Pt and Ir. In our tests it moved some heavy elements' by next to nothing, and Bi's in Bi₂Se₃ by over half."], "structure": {"cell": {"a": 6.439, "b": 11.151, "c": 10.886, "beta": 101.37}, "sites": [["Pt", "2a", 0, 0, 0], ["Pt", "4g", 0, 0.3333, 0], ["Pt", "4h", 0, 0.1667, 0.5], ["Ir", "2d", 0, 0.5, 0.5], ["Se", "4i", 0.2093, 0, 0.6209], ["Se", "4i", 0.3739, 0, 0.1219], ["Se", "8j", 0.126, 0.1667, 0.8779], ["Se", "8j", 0.2058, 0.3345, 0.6209]], "relaxed_in": "r²SCAN+rVV10", "starting_structure": "a calculated one from the Alexandria database"}, "values": {"sites": {"Ir": {"isomer_shift_mm_per_s": -0.6, "quadrupole_splitting_mm_per_s": 1.93, "Vzz_1e21_V_per_m2": 12.5, "asymmetry": 0.01, "Vzz_axis": "at 59° to its shortest bond (to Se)"}}}, "ground_state": {"method": "r²SCAN+rVV10", "program": "dft", "energy_above_hull_meV_per_atom": 14, "magnetic_order": "none"}, "notes_on_the_results": {"notes": ["The parameters are for atoms at rest. Velocities are for the γ ray of 73 keV. The splitting has the sign of eQVzz, for the ground level's tabulated quadrupole moment Q of +751 mb (Stone, IAEA, INDC(NDS)-0833, 2021).", "By Löwdin's projections in the DFT code, Ir's d orbitals hold 7.90 electrons, and dxy + dx²−y² − (dxz + dyz)/2 − dz² is −0.01, with z along the axis of Vzz. These counts move charge from anions to cations, so they compare only between sites with like neighbours, and to about 0.03 electron. A positive imbalance makes Vzz more positive, but uneven p orbitals, which aren't counted, often outweigh it.", "The isomer shift is against Ir metal, from the density at the nucleus by a straight line that is fitted to the measured shifts of 7 sites. So few sites make the known error itself unsure, and five of them are complex ions, which we calculated in salts of our own choice."]}, "run_times": {"this_property": ["r²SCAN+rVV10 single point with electric field gradients (18 atoms, 480 k-points): 61 s on 16 vCPUs (Intel Xeon).", "r²SCAN+rVV10 single point with electric field gradients on a coarser k-mesh as a check (18 atoms, 288 k-points): 64 s on 16 vCPUs (Intel Xeon).", "r²SCAN+rVV10 single point (18 atoms, 320 k-points): 51 s on 16 vCPUs (AMD EPYC).", "Together these used 47 vCPU-minutes."]}}